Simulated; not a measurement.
{"formula": "Cu7Si", "space_group": "Fm-3m", "property": "electric field gradients and quadrupole couplings", "method": {"name": "r²SCAN", "program": "dft", "known_error": "In our tests on 74 crystals, 83 quadrupole couplings of various elements lay typically 10% from the measured ones, and within 25% four times in five, though small ones can be far off."}, "notes": ["The gradients are for atoms at rest. Vzz is the tensor's principal value of largest size. A coupling is the size of eQVzz/h, for the isotope's tabulated quadrupole moment Q (Stone, IAEA, INDC(NDS)-0833, 2021). A site's number counts its element's sites in the structure's order."], "caution": "Some of these results are doubtful; see the notes after them.", "values": {"sites": {"Cu1": {"Vzz_1e21_V_per_m2": 0.0}, "Cu2": {"Vzz_1e21_V_per_m2": -2.13, "asymmetry": 0.94, "Vzz_axis": "along ⟨100⟩", "isotope": "63Cu", "quadrupole_coupling_size_MHz": 11.3, "highest_NQR_line_MHz": 6.44}, "Si": {"Vzz_1e21_V_per_m2": 0.0}}}, "structure": {"cell": {"a": 7.167}, "sites": [["Cu", "4a", 0, 0, 0], ["Cu", "24d", 0, 0.25, 0.25], ["Si", "4b", 0.5, 0.5, 0.5]], "relaxed_in": "r²SCAN", "starting_structure": "a calculated one from the Alexandria database"}, "ground_state": {"method": "r²SCAN", "program": "dft", "energy_above_hull_meV_per_atom": 12, "magnetic_order": "none"}, "notes_on_the_results": {"notes": ["By Löwdin's projections, Cu2's d orbitals hold 9.77 electrons, and dxy + dx²−y² − (dxz + dyz)/2 − dz² is −0.03, with z along the axis of Vzz. These counts move charge from anions to cations, so they compare only between sites with like neighbours, and to about 0.03 electron. A positive imbalance makes Vzz more positive, but uneven p orbitals, which aren't counted, often outweigh it.", "Where the asymmetry is near 1, Vzz's sign and axis say little."]}, "run_times": {"this_property": ["r²SCAN single point with electric field gradients, 2 runs (8 atoms): 8 s (2,000 k-points) and 13 s (16×16×16 k-mesh) on 4 vCPUs (AMD EPYC).", "r²SCAN single point (8 atoms, 1,024 k-points): 8 s on 4 vCPUs (AMD EPYC).", "Together these used 1.9 vCPU-minutes."]}}